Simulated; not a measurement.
{"formula": "Ti4CoBi2", "space_group": "I4/mcm", "property": "orbital make-up of the electronic states", "method": {"name": "r²SCAN, with Löwdin's projections of the states", "program": "our DFT code", "known_error": "In our tests on 61 crystals, our DFT code and VASP agreed within 0.05 eV on a centre and 1 point on a share nine times in ten, but another choice of orbitals often changes a share by 10 to 60% of itself, and typically moves a centre by 0.1 eV, or by 0.3 for an early metal's d and 0.7 for a metal's p."}, "notes": ["Our DFT code projects the states on free atoms' orbitals, made orthogonal by Löwdin's method, and our own script averages over energy, so counts and shares are approximate.", "A shell's centre is the mean energy of the middle 80% of its filled states, over all its element's atoms, and its marks are the means around their 10% and 90% points. Its count includes its share of the bonds, so a formally empty shell has one too.", "Energies are from the Fermi level, and states are counted down to −12 eV, or −17 for Ti 3d, Bi 6s and Bi 6p. A shell may have gaps between its marks, so its centre is a mean and needn't be a level. Weight in a distant band can pull a mark far out, and the centre too.", "Densities of states are of both spins, and are converged to about 5%, except beside narrow peaks and in dips. Those at the Fermi level are averaged over about 0.1 eV, so beside a steep edge they take in its tail.", "The rest of the states lies in shells that aren't named, such as most elements' outer s, or in no orbital, as between the atoms. Most metals' empty p shells aren't projected on, so their neighbours' counts and shares take in part of that weight.", "These states are calculated without spin–orbit coupling, which would split Bi 6p."], "caution": "The crystal's structure or ground state is in some doubt; see the notes after the results.", "values": {"filled_shells": {"Ti 3d": {"electrons_per_atom": 2.9, "centre_eV": -1.57, "lower_mark_eV": -3.8, "upper_mark_eV": -0.2}, "Co 3d": {"electrons_per_atom": 7.8, "centre_eV": -2.34, "lower_mark_eV": -3.4, "upper_mark_eV": -0.9}, "Bi 6s": {"electrons_per_atom": 1.7, "centre_eV": -11.33, "lower_mark_eV": -12.1, "upper_mark_eV": -7.9}, "Bi 6p": {"electrons_per_atom": 3.8, "centre_eV": -3.0, "lower_mark_eV": -4.9, "upper_mark_eV": -1.0}}, "states_at_the_fermi_level_per_eV_per_atom": 0.38, "mean_states_per_eV_per_atom_in_ranges_from_the_fermi_level": {"−1.5 to 0 eV": 0.96, "−0.3 to 0 eV": 0.98, "0 to 0.3 eV": 0.55, "0 to 1.5 eV": 1.03}, "shares_at_the_fermi_level_percent": {"Ti 3d": 80, "Co 3d": 11, "Bi 6p": 4, "the rest": 4}, "states_at_the_fermi_level_per_eV_per_atom_of_its_element": {"Ti 3d": 0.54, "Co 3d": 0.29, "Bi 6s": 0.005, "Bi 6p": 0.057}}, "structure": {"cell": {"a": 10.555, "c": 4.851}, "sites": [["Ti", "16k", 0.0796, 0.1932, 0], ["Co", "4a", 0, 0, 0.25], ["Bi", "8h", 0.1415, 0.6415, 0]], "relaxed_in": "r²SCAN", "starting_structure": "a calculated one from the Materials Project"}, "ground_state": {"method": "r²SCAN", "program": "our DFT code", "energy_above_hull_meV_per_atom": 0, "magnetic_order": "antiferromagnetic", "kind_of_order_is_decided_in_this_method": false}, "notes_on_the_results": {"notes": ["Within 1.5 eV of the Fermi level the density of states, per eV and atom and averaged over about 0.1 eV, is highest (1.40) at +0.65 eV. Within 1.5 eV of the Fermi level it is lowest (0.36) at +0.05 eV.", "The remaining notes are on the crystal's structure and ground state.", "The magnetic order is undecided, since the lowest states are too close to rank with confidence. DFT often gives a metal weak moments that the real one lacks, so this one's may not be real."]}, "run_times": {"this_property": ["Our DFT code, r²SCAN single point with density of states (28 atoms, 100 k-points, 648-point k-mesh for the density of states, spin-polarised): 27 min on 16 vCPUs (Intel Xeon)."]}}